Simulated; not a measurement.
{"formula": "NiPdSi2", "space_group": "P2_1/m", "property": "phonon-limited electrical resistivity", "method": {"name": "Harmonic phonons and their coupling to the electrons by linear response in r²SCAN, without spin–orbit coupling, and then the Boltzmann equation, whose result our own script scales to the converged plasma energy", "program": "dft", "known_error": "In our tests it gave 0.35 to 1.6 times the measured resistivities of 37 compounds, and typically 0.85 times."}, "notes": ["The resistivity is the ordered model's. Scattering by disorder is left out, and can far outweigh the phonons', so the disordered alloy's may be many times higher.", "The mesh of phonons stands for a supercell 12 Å wide. The electrons' smearing of 0.4 eV, with which the phonons were calculated, can hide a weak charge-density wave.", "The resistivity that is given without an axis is the inverse of the conductivity's mean over directions, the mean free path is a mean too, and the plasma energy a root mean square.", "In our tests on 20 superconductors, λ in r²SCAN was typically 1.5 times the value inferred from experiment."], "caution": "The crystal's structure or ground state is in some doubt; see the notes after the results.", "structure": {"cell": {"a": 5.359, "b": 3.41, "c": 5.86, "beta": 90.45}, "sites": [["Ni", "2e", 0.0071, 0.25, 0.3098], ["Pd", "2e", 0.5031, 0.25, 0.1958], ["Si", "2e", 0.1587, 0.25, 0.9208], ["Si", "2e", 0.704, 0.25, 0.578]], "relaxed_in": "r²SCAN", "starting_structure": "an ordered model of a disordered alloy, made by putting other elements into a structure from the Materials Project or the Crystallography Open Database and relaxing it with the learned potential PET-OMat"}, "values": {"resistivity_300K_microohm_cm": 16, "principal_resistivity_300K_microohm_cm": [15, 15, 17], "directions_of_principal_resistivity": ["at 7° to a", "along b", "at 8° to c"], "resistivity_rise_300K_percent_per_K": 0.38, "resistivity_77K_microohm_cm": 2.2, "resistivity_of_8nm_wire_along_best_of_three_axes_300K_microohm_cm": 23, "current_weighted_mean_free_path_300K_nm": 9.0, "drude_lifetime_300K_fs": 12, "electronic_thermal_conductivity_by_wiedemann_franz_300K_W_per_m_K": 47, "plasma_energy_eV": 5.2, "principal_plasma_energy_eV": [4.8, 5.3, 5.4], "directions_of_principal_plasma_energy": ["at 6° to c", "at 5° to a", "along b"], "root_mean_square_fermi_speed_1e6_m_per_s": 0.68, "states_of_both_spins_at_fermi_level_per_eV_per_atom": 0.3, "electron_phonon_coupling_lambda": 0.33, "transport_electron_phonon_coupling": 0.38, "phonon_energy_below_which_half_of_the_transport_coupling_lies_meV": 17, "phonon_energy_below_which_half_of_the_resistivity_at_77K_lies_meV": 15}, "ground_state": {"method": "r²SCAN", "program": "dft", "energy_above_hull_meV_per_atom": 38, "magnetic_order": "none"}, "notes_on_the_results": {"notes": ["In μΩ cm, the resistivity is 1207 times the transport coupling, λ_tr, over the square of the plasma energy in eV, times 0.93 for how fully 300 K excites the phonons, and times 0.97 for the rest: the current favours the states that scatter least, and the bands change within kT of the Fermi level. The rise with temperature and the value at 77 K are by Ziman's formula, which at 77 K lay 10 to 80% above the full Boltzmann equation in our tests.", "The wire is a square one along a, the best of three directions at right angles, whose walls scatter every electron diffusely. Wires in other directions may differ: in our two tests on cubic metals, they gave up to 7% more in NiAl, and about twice as much in ReO₃.", "The mean free path isn't scaled to the converged plasma energy, and its convergence with the mesh for the Fermi surface wasn't checked. With an eighth of the points on the mesh for the Fermi surface, the resistivity comes out within 1%, and changes by up to 2% along single directions, and the wire's differs by under 1%. The full mesh's density of states is within 3% of the converged one. The phonons' own mesh wasn't refined. The phonons were calculated directly at only some of the wavevectors that would double the primitive cell, so an instability there could be missed. They are only interpolated at q = (0, 0, 0.5), q = (0, 0.5, 0), q = (0.5, 0, 0), q = (0.5, 0, −0.5), q = (0.5, 0.5, 0) and q = (0.5, 0.5, −0.5) in the reciprocal axes of the cell that is given.", "The remaining notes are on the crystal's structure and ground state.", "Another structure of this formula, one from the Materials Project in space group Pmc2_1, lies 9 meV per atom below the crystal."]}, "run_times": {"this_property": ["r²SCAN single point (8 atoms, 90 k-points): 7 s on 4 vCPUs (AMD EPYC).", "r²SCAN single point (8 atoms, 800 k-points): 9 s on 16 vCPUs (AMD EPYC).", "r²SCAN relaxation (8 atoms, 360 k-points, 5 steps): 7 s on 16 vCPUs (AMD EPYC).", "r²SCAN DFPT electron–phonon coupling with its ground state, Boltzmann resistivity and Eliashberg equations (8 atoms, 486 k-points, 18-point q-mesh, 9,216-point fine k- and q-mesh): 2.5 h on 60 vCPUs (Intel Xeon).", "Together these used 147 vCPU-hours."]}}